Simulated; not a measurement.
{"formula": "ErBiW2O9", "space_group": "Pnma", "property": "the gap and the moments in a hybrid functional", "method": {"name": "a hybrid functional, starting from the crystal as relaxed in r²SCAN", "program": "dft", "settings": {"hybrid": "PBE0"}, "run_in": "PBE0", "as_run": ["The DFT code calculated the crystal as relaxed in r²SCAN, with no atom moved, in PBE0, which has 25% exact exchange at every range, with the rest of exchange and correlation from PBE."], "in_general": "Bands and any moments are made self-consistent in the hybrid from the ground state's magnetic order, with atoms held and without spin–orbit coupling. The less a crystal screens, the more exact exchange it needs. In our tests against 125 nonmagnetic solids' measured gaps, HSE06 was mostly nearer where PBE0 gave under 5 eV, which averaged 0.5 too wide. PBE0 was nearer above. Beyond 6.5 eV both fell short. The DFT code gives the levels and the moments, and our own scripts find the band edges among them.", "caveats": ["The 4f electrons of Er are held in the core, so these bands lack their levels, some of which may really lie inside a gap.", "Spin–orbit coupling, which is left out, may narrow this gap. In our tests on 266 insulators with bismuth, pooled over methods from PBE and r²SCAN to hybrids and G₀W₀, it took 0.45 eV off the gap in the median, and up to 1.7.", "Our PAW files hold the 4f electrons of Er in the core, as those of a trivalent ion, so its 4f moments and levels are left out unless a method treats that shell by name."]}, "notes": ["The DFT code calculated the crystal as relaxed in r²SCAN, with no atom moved, in PBE0, which has 25% exact exchange at every range, with the rest of exchange and correlation from PBE.", "The 4f electrons of Er are held in the core, so these bands lack their levels, some of which may really lie inside a gap."], "values": {"band_gap_by_PBE0_in_eV": 4.94}, "structure": {"cell": {"a": 31.866, "b": 5.627, "c": 3.935}, "sites": [["Er", "4c", 0.1678, 0.25, 0.2371], ["Bi", "4c", 0.0277, 0.25, 0.7872], ["W", "4c", 0.2937, 0.25, 0.2957], ["W", "4c", 0.4199, 0.25, 0.7906], ["O", "4c", 0.2387, 0.25, 0.229], ["O", "4c", 0.2975, 0.25, 0.7482], ["O", "4c", 0.426, 0.25, 0.2453], ["O", "8d", 0.0292, 0.5213, 0.2383], ["O", "8d", 0.1141, 0.5012, 0.2366], ["O", "8d", 0.1788, 0.0283, 0.7326]], "relaxed_in": "r²SCAN", "starting_structure": "a calculated one from the Materials Project"}, "notes_on_the_results": {"notes": ["Band gap (PBE0): 4.94 eV, indirect, from a point near k = (0, 0.33, 0) to Γ. The least direct gap is 5.10 eV, at a point near k = (0, 0.23, 0). Spin–orbit coupling, which is left out, may narrow this gap. In our tests on 266 insulators with bismuth, pooled over methods from PBE and r²SCAN to hybrids and G₀W₀, it took 0.45 eV off the gap in the median, and up to 1.7. r²SCAN's own gap is 3.27 eV, from a point near k = (0, 0.4, 0.5) to Γ, and its least direct gap is 3.50 eV. Here k is in the reciprocal axes of the conventional cell."]}, "run_times": {"this_calculation": ["PBE0 single point with band energies (52 atoms, 18 k-points, bands at 10 k-points): 15 min on 32 vCPUs (AMD EPYC)."]}}